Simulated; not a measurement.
{"formula": "NaCuPd2F8", "space_group": "C2/m", "property": "altermagnetism and spin splitting", "method": {"name": "r²SCAN+U (U = 3 eV on Cu)", "program": "dft", "known_error": "Its classing of a given order agreed with a second analysis for all 137 antiferromagnets in our tests, so it is as sure as the calculated order and structure."}, "notes": ["These values belong to the calculated collinear order, which may well not be the real one, and another order would have others.", "In the calculated order, spins are opposed in half of the Cu–Cu pairs at 4.71 Å and in all at 6.54 Å. The real crystal's pattern can be another.", "The remaining notes are on the crystal's structure and ground state.", "r²SCAN+U can choose the wrong magnetic order, or give one to a crystal that really has none.", "Where Cu is beyond divalent, the gap and the moments can be false: r²SCAN with a U gave both to LaCuO₃, whose films are paramagnetic metals (Wang et al., arXiv:2504.07369, 2025)."], "caution": "The crystal's structure or ground state is in some doubt; see the notes after the results.", "structure": {"cell": {"a": 6.785, "b": 6.54, "c": 7.034, "beta": 94.92}, "sites": [["Na", "2a", 0, 0, 0], ["Cu", "2c", 0, 0, 0.5], ["Pd", "4i", 0.4869, 0, 0.7431], ["F", "4i", 0.2823, 0, 0.5184], ["F", "4i", 0.3231, 0, 0.0335], ["F", "8j", 0.0057, 0.1999, 0.2669]], "relaxed_in": "r²SCAN+U (U = 3 eV on Cu)", "starting_structure": "a calculated one from the Alexandria database"}, "values": {"is_altermagnet": false, "largest_spin_moment_within_a_sphere_μB": 0.79}, "ground_state": {"method": "r²SCAN+U", "program": "dft", "energy_above_hull_meV_per_atom": 58, "magnetic_order": "antiferromagnetic"}, "notes_on_the_results": {"notes": ["It isn't an altermagnet, since a translation takes one spin's atoms to the other's, which makes the two spins' bands the same at every k-point. None of the orders that were searched is one.", "The remaining notes are on the crystal's structure and ground state.", "The crystal has moments on Pd, which has no U, and in our tests on such compounds the gap in r²SCAN+U was typically a third of HSE06's."]}}